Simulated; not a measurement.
{"formula": "LiCuThSe3", "space_group": "Cmcm", "property": "effective masses", "method": {"name": "r²SCAN without spin–orbit coupling or phonons, as the bare bands' conductivity masses, averaged over each edge's carriers at 300 K", "program": "The DFT code and BoltzTraP2 26.3.1", "known_error": "We have no test on the bands of thorium, whose masses depend strongly on the functional."}, "notes": ["A carrier's mass is the harmonic mean over directions.", "The distance to the next band is the least at one k-point, among the states within 0.1 eV of the edge.", "In reality an actinide's 5f bands are much changed by spin–orbit coupling and by correlation, which are left out, so the figures for any edge that is made of them are only a rough guide.", "Coordinates of k are in the reciprocal axes of the conventional cell.", "The remaining notes are on the crystal's structure and ground state.", "r²SCAN puts Cu's and Ag's filled d levels too high, so such a compound's gap is typically 0.6 to 1.1 eV too narrow, and can close."], "caution": "Some of these results are doubtful; see the notes after them.", "structure": {"cell": {"a": 4.078, "b": 13.017, "c": 10.896}, "sites": [["Li", "4c", 0, 0.2292, 0.25], ["Cu", "4c", 0, 0.5214, 0.25], ["Th", "4a", 0, 0, 0], ["Se", "4c", 0, 0.9107, 0.25], ["Se", "8f", 0, 0.3571, 0.5811]], "relaxed_in": "r²SCAN", "starting_structure": "a calculated one from the Open Quantum Materials Database"}, "values": {"electron_mass_mₑ": 1.2, "electron_masses_by_direction_mₑ": {"along a": 0.71, "along b": 1.5, "along c": 2.5}, "electron_density_of_states_mass_mₑ": 1.4, "effective_density_of_conduction_states_at_300_K_per_cm3": 4.1e+19, "conduction_bottom_at": "zone-boundary point k = (0, 1, 0)", "distance_to_the_next_conduction_band_eV": 0.0, "hole_mass_mₑ": 1.2, "hole_masses_by_direction_mₑ": {"along a": 0.56, "along c": 2.5, "along b": 2.9}, "hole_density_of_states_mass_mₑ": 2.6, "effective_density_of_valence_states_at_300_K_per_cm3": 1.1e+20, "valence_top_at": "zone-boundary point k = (0, 1, 0)", "distance_to_the_next_valence_band_eV": 0.0}, "ground_state": {"method": "r²SCAN", "program": "dft", "energy_above_hull_meV_per_atom": 38, "magnetic_order": "none"}, "notes_on_the_results": {"notes": ["HSE06 puts the valence top at Γ, so the holes' masses may differ from these.", "The remaining notes are on the crystal's structure and ground state.", "Another structure of this formula, one from our own calculations in space group Cmcm too but with its atoms arranged differently, lies 35 meV per atom below the crystal."]}, "run_times": {"this_property": ["r²SCAN single point with band energies, 2 runs (12 atoms, 48 k-points): 20 s (bands at 1 k-point) and 38 s (bands at 50 k-points) on 4 vCPUs (Intel Xeon).", "r²SCAN single point with band energies, 5 runs (12 atoms, 48 k-points): from 7 s (bands at 248 k-points) to 33 s (bands at 320 k-points) on 16 vCPUs, summing to 98 s.", "BoltzTraP2, band interpolation and Boltzmann transport (12 atoms, 6 bands, 512 irreducible k-points): 13 s on 4 vCPUs (AMD EPYC).", "Together these used 31 vCPU-minutes."]}}